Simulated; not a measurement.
{"material": "amorphous As₃₉Se₆₁", "nominal_atomic_percent": {"As": 39.0, "Se": 61.0}, "how_its_cells_were_made": "A learned potential (a NEP) cooled 6 melts of about 100 atoms (starting temperature 1200 K) at 0.7 K/ps, under 0.3 GPa, and another, PET-MAD, annealed them. VASP, in r²SCAN+rVV10 without spin, then relaxed each glass's atoms and volume at 0 K. The melts were cooled under a load, which was chosen to bring six trial glasses near their measured densities. So fast a quench leaves more disorder than a real glass has, and the composition may really crystallise or unmix.", "cell": "Number 3 of 6. One cell's values scatter about the glass's.", "atoms_in_the_cell": {"As": 38, "Se": 60}, "structure": {"method": "A learned potential's quench, last relaxed in r²SCAN+rVV10 by our DFT code.", "cubic_cell_side_angstrom": 14.201, "positions_angstrom": {"As": [[3.38, 5.1, 10.98], [9.61, 11.86, 14.05], [4.38, 9.19, 4.14], [11.03, 8.05, 1.9], [8.42, 12.03, 9.02], [4.21, 11.81, 9.51], [13.14, 7.36, 12.29], [2.14, 1.88, 0.08], [14.19, 4.34, 5.74], [10.03, 1.48, 8.01], [6.57, 6.18, 6.12], [2.92, 5.88, 5.64], [1.48, 11.33, 0.72], [13.37, 7.09, 2.25], [11.01, 4.74, 11.93], [11.31, 0.04, 3.49], [6.35, 12.46, 6.12], [10.08, 6.38, 4.6], [5.08, 10.08, 1.05], [5.01, 4.08, 13.68], [10.68, 6.93, 9.37], [13.28, 1.47, 1.19], [8.07, 13.03, 2.96], [13.35, 3.87, 0.58], [13.95, 0.1, 5.73], [2.95, 2.6, 7.18], [11.48, 9.38, 9.53], [6.21, 10.9, 11.9], [13.4, 0.37, 9.6], [12.71, 12.79, 13.07], [3.59, 8.53, 10.98], [4.64, 0.0, 12.34], [7.01, 2.87, 4.57], [7.31, 7.06, 10.84], [1.02, 10.38, 3.94], [5.82, 1.32, 1.71], [8.23, 4.59, 12.98], [8.94, 3.71, 7.46]], "Se": [[10.84, 6.93, 12.98], [8.77, 1.11, 10.06], [9.94, 11.65, 2.27], [0.56, 2.76, 7.54], [7.91, 2.19, 13.44], [12.38, 12.66, 10.68], [3.21, 5.6, 13.35], [0.78, 6.41, 6.72], [12.75, 12.58, 4.47], [9.57, 6.19, 2.22], [5.02, 8.08, 6.23], [2.96, 9.52, 0.02], [12.83, 4.78, 2.72], [3.36, 14.04, 0.18], [13.85, 10.27, 1.97], [11.78, 2.27, 9.45], [4.32, 3.25, 1.65], [14.15, 1.24, 13.13], [10.76, 9.89, 7.29], [6.69, 5.56, 0.31], [6.88, 2.48, 6.92], [3.79, 4.78, 7.66], [12.52, 8.53, 6.47], [7.04, 4.63, 10.88], [5.6, 8.09, 2.38], [1.99, 3.12, 10.85], [1.24, 1.39, 2.25], [11.55, 10.59, 13.4], [6.37, 12.82, 13.35], [13.32, 5.19, 11.26], [3.4, 1.85, 9.46], [9.66, 3.95, 5.17], [6.96, 13.91, 9.45], [12.83, 13.33, 7.63], [10.67, 13.99, 13.62], [8.2, 7.7, 5.26], [8.42, 7.48, 8.74], [1.84, 6.91, 10.46], [8.46, 10.72, 11.06], [6.58, 9.19, 13.56], [2.71, 9.94, 9.24], [6.88, 10.71, 7.73], [8.11, 2.29, 1.59], [11.63, 6.3, 7.31], [3.99, 11.92, 5.92], [5.75, 4.99, 4.18], [11.21, 3.32, 13.86], [7.15, 11.19, 4.24], [2.51, 11.95, 2.82], [2.21, 8.27, 3.63], [12.4, 1.75, 4.9], [5.39, 1.04, 4.06], [3.03, 12.68, 11.41], [9.23, 14.18, 4.76], [1.98, 4.0, 4.42], [13.67, 8.96, 8.82], [5.37, 7.67, 9.55], [3.22, 13.18, 7.75], [0.25, 7.09, 0.12], [11.07, 9.07, 4.08]]}}, "density": {"method": "The volume that VASP's r²SCAN+rVV10 gave after the learned potential's quench.", "known_error": "It was about 4% under the measured density in 32 chalcogenide glasses and films.", "g_per_cm3": 4.4}, "thermal_conductivity": {"method": "Calculated by the harmonic theory of Allen and Feldman, in r²SCAN+rVV10 without spin, by our plane-wave PAW DFT code. That relaxed the cell's atoms again at its volume, to 0.003 eV/Å, and found its force constants by perturbation theory, at 300 eV and Γ. They were interpolated to 4×4×4 wavevectors, with the long-ranged forces of the Born charges. A mode's diffusivity sums its couplings to the others by the heat flux, and we gave that sum's delta function a Gaussian's standard deviation of 0.38 meV, which is four spacings of the lower half of the modes. The modes have Bose–Einstein statistics, and the structure is frozen at every temperature. Anharmonicity, the long free paths of sound waves, any electrons' heat and a film's interfaces are left out.", "known_error": "It usually reads low, and it failed its check on changes. For about 35 chalcogenide glasses and films at room temperature, it gave a median of about 0.75 of the measured value, and 0.6 to 1.15 for eight in ten. Most bulk selenides read about 0.7, as did Ge₂Sb₂Te₅, the best-measured film, while one laboratory's films and two Te-rich glasses mostly read high. It followed the changes among bulk Ge–Ga–Se glasses, but among like tellurides it did worse than assuming none. Other temperatures are unchecked, and many such glasses soften or crystallise below 600 K.", "cautions": ["Some of these results are doubtful; see the notes after them."], "at_300_k_w_per_m_k": 0.149, "along_x_y_and_z_at_300_k_w_per_m_k": [0.144, 0.123, 0.179], "by_temperature_w_per_m_k": {"100 K": 0.132, "150 K": 0.141, "200 K": 0.145, "250 K": 0.147, "300 K": 0.149, "400 K": 0.15, "500 K": 0.151, "600 K": 0.151}, "notes_on_the_results": {"cautions": ["In this cell, some interpolated modes away from Γ are imaginary, and are left out."]}}, "dielectric_response": {"method": "Perturbation theory in r²SCAN+rVV10 by our DFT code, on one shifted k-point, with the ions' part from the harmonic modes at Γ. One soft mode can dominate that part in a cell.", "known_error": "These weren't checked against measurements, and defect levels in a quenched cell's gap can inflate them. In 99 chalcogenide cells the electronic constant was a median 6% above that of a method in VASP, and the static one 9%. In this cell, the program warned that the k-points may be too few for this response.", "electronic_dielectric_constant": 8.52, "static_dielectric_constant": 14.0, "mean_born_charges_e": {"As": 1.7, "Se": -1.08}}, "run_times": ["r²SCAN+rVV10 relaxation, perturbation theory with a field and Allen–Feldman sums in our DFT code (98 atoms): 1,133 s on 16 vCPUs (AMD EPYC)."]}